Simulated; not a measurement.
{"formula": "Zr3RhAl3Si2", "space_group": "P-62m", "property": "optical response and colour of a metal", "method": {"name": "r²SCAN", "program": "dft", "known_error": "In our tests on 21 metals, its reflectance near 633 nm missed the measured one by 4 percentage points in the median, but by 19 to 28 in copper, TiN and AuAl₂, and in an earlier test by 38 in VN."}, "notes": ["The spectrum is that of independent particles, without local fields or spin–orbit coupling. The free electrons' damping isn't calculated, but taken as 0.1 eV. The transitions between bands are smeared by 0.1 eV, and their lifetimes, which would smooth peaks and dips, are left out.", "A reflectance is a flat surface's at normal incidence, and the colour is that of its mirror reflection in daylight. They and ε are means over polarisations. The film is free-standing and has that mean ε, and the sunlight is AM1.5G. The sphere is far smaller than the wavelength, and a value for a range is a mean over photon energy. The dip is the lowest clear local minimum from 390 to 750 nm, and its place is only rough.", "The lowest plasmon is taken as the first energy at which ε₁ rises through zero with an ε₂ under 2, or under 5 if that zero is sharp. The strongest peak of energy loss can lie far higher. Over 8 eV ε₁ often grazes zero, so the plasmon can be many eV wide, and another zero could have counted. Its energy hasn't been tested against measurement."], "structure": {"cell": {"a": 6.62, "c": 3.986}, "sites": [["Zr", "3f", 0.4251, 0, 0], ["Rh", "1a", 0, 0, 0], ["Al", "3g", 0.7599, 0, 0.5], ["Si", "2d", "1/3", "2/3", 0.5]], "relaxed_in": "r²SCAN", "starting_structure": "a calculated one from the Alexandria database"}, "values": {"unscreened_plasma_energy_of_free_electrons_eV": 2.64, "least_unscreened_plasma_energy_over_polarisations_eV": 1.85, "polarisation_of_plasmon_and_onset": "across c", "lowest_plasmon_eV": 17.63, "interband_onset_eV": null, "reflectance_percent": {"450 nm": 50, "550 nm": 49, "633 nm": 57, "650 nm": 57}, "permittivity_at_633_nm": {"ε1": 2.2, "ε2": 25}, "dip_in_reflectance": {"wavelength_nm": 490, "reflectance_percent": 48}, "interband_ε2": {"0.5 eV": 56, "0.75 eV": 40, "1 eV": 32, "1.25 eV": 25, "1.5 eV": 20, "2 eV": 23, "3 eV": 17, "5 eV": 10}, "colour_CIELAB": {"L*": 76, "a*": 4, "b*": 2, "C*": 5}, "sunlight_absorbed_by_an_opaque_piece_percent": 46, "daylight_through_a_10_nm_film_percent": 23, "width_of_hyperbolic_range_eV": 0.0, "absorption_of_a_small_sphere_in_water_um2_per_um3": {"400 to 700 nm": 12, "700 to 1350 nm": 4.5}, "mean_interband_ε2_from_800_to_2500_nm": 33}, "ground_state": {"method": "r²SCAN", "program": "dft", "energy_above_hull_meV_per_atom": 73, "magnetic_order": "none"}, "notes_on_the_results": {"notes": ["The free electrons' plasma energy is 2.64 eV (3.0 across c and 1.8 along c). The plasmon is given for light polarised across c, where the crystal conducts best. That polarisation's ε₁ first rises through zero at 1.36 eV, but with an ε₂ of 22 that is too damped to count as a plasmon. The lowest zero that is sharp, or has little loss, is the plasmon at 17.63 eV.", "Up to 8 eV, the mean ε₂ of the transitions between bands has a local peak of 29 at 1.8 eV. For light polarised across c, the ε₂ of the transitions between bands is already over 1 at 0.3 eV, the lowest energy that is looked at, so no onset is given. A clear window, in which it stays under 1 just above the plasmon, is looked for only where the plasmon lies under 5 eV.", "At 633 nm, by axis, ε is −0.67 + 24i across c and 7.9 + 29i along c.", "The absorption of a small sphere of it in water has no strong, clear peak between 0.5 and 5 eV, but rises to 49 μm² per μm³ by 5 eV. The sphere's plasmon needs ε₁ near −3.5 and a small ε₂.", "From 0.36 eV to 1.35 eV, ε₁ is negative for one polarisation and positive for another, and that is the widest of several such stretches. But to count as hyperbolic it has to be larger in size than ε₂ in both, and no such range is 0.05 eV wide. Within that stretch it comes nearest at 1.12 eV, where ε is −6.1 + 31i across c and 26 + 25i along c."]}, "run_times": {"this_property": ["r²SCAN single point with independent-particle optics (9 atoms, 539 k-points, 102 bands, k·p interpolation between the k-points): 95 s on 4 vCPUs (Intel Xeon)."]}}